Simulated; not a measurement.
{"formula": "Rb2TlInO4", "space_group": "P2/m", "property": "band gap", "method": {"name": "HSE06, without phonons or spin–orbit coupling, but for the values that name the coupling", "program": "dft", "known_error": "In our tests on 31 oxides and halides of Zn, Cd, Ga, In, Ge, Sn or Sb, HSE06's gap was nearly always narrower than the measured one, by 0.55 eV on average."}, "notes": ["The change that spin–orbit coupling makes to the gap is from HSE06 made self-consistent with it.", "Coordinates of k are in the reciprocal axes of the conventional cell."], "structure": {"cell": {"a": 5.921, "b": 3.409, "c": 6.698, "beta": 107.09}, "sites": [["Rb", "1a", 0, 0, 0], ["Rb", "1e", 0.5, 0.5, 0], ["Tl", "1f", 0, 0.5, 0.5], ["In", "1g", 0.5, 0, 0.5], ["O", "2m", 0.2382, 0, 0.6806], ["O", "2n", 0.2844, 0.5, 0.3218]], "relaxed_in": "r²SCAN", "starting_structure": "a calculated one from the Alexandria database"}, "values": {"band_gap_eV": 2.47, "gap_type": "indirect", "valence_top_at": "zone-boundary point k = (0.5, 0.5, 0)", "conduction_bottom_at": "Γ", "least_direct_gap_eV": 2.69, "least_direct_gap_at": "Γ", "band_gap_with_spin_orbit_eV": 2.46, "least_direct_gap_with_spin_orbit_eV": 2.67}, "ground_state": {"method": "r²SCAN", "program": "dft", "energy_above_hull_meV_per_atom": 5, "band_gap_eV": 1.68, "band_gap_with_spin_orbit_eV": 1.67, "magnetic_order": "none"}, "run_times": {"this_property": ["HSE06 single point with band energies, 2 runs (8 atoms): 15 s (45 k-points, bands at 1 k-point) and 23 s (72 k-points, bands at 4 k-points) on 16 vCPUs (Intel Xeon).", "HSE06+SOC single point with band energies (8 atoms, 45 k-points, bands at 1 k-point): 68 s on 16 vCPUs (Intel Xeon).", "Together these used 28 vCPU-minutes."]}}